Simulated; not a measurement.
{"material": "amorphous Ti₆₇N₁₇Zn₁₆", "family": "amorphous metals", "design": {"base": "Ti", "second": "N", "second_percent": 17, "third": "Zn", "third_percent": 16, "fourth": null, "fourth_percent": 0}, "nominal_atomic_percent": {"N": 17.0, "Ti": 67.0, "Zn": 16.0}, "method": "The learned potential PET-MAD-S 1.6 cooled 6 melts of about 99 atoms (starting temperature 2700 to 2900 K) at 62 to 540 K/ps, with its pressure corrected to DFT's, to 45% of their starting temperature, and then to 300 K in a few ps. r²SCAN then relaxed each glass's atoms and volume at 0 K. Where there is nitrogen, springs keep its atoms from pairing while a cell is hot, so a real melt might lose that nitrogen as gas. So fast a quench leaves more disorder than a real glass has, and the composition may really crystallise or unmix. VASP then calculated the cells in r²SCAN at one k-point, without spin. A cell counts as relaxed if no force is over 0.15 eV/Å. A learned potential proposes how the ions follow a strain, and directions in which it slides are pinned. That can leave one cell's modulus a fifth too high. The moduli are Voigt's averages, an upper bound. Neighbours are counted within the mean of their solid-angle shells (but within 0.4 Å of the sum of their covalent radii for a pair with N), and their means are over the atoms. The mean bond length averages each kind of bond's median. In the list of neighbours alone, the pairs of Ti with any metal are instead counted up to the first minimum in each pair's radial distribution function, pooled over our metallic glasses: 3.84 Å for Ti–Ti and 3.72 Å for Ti–Zn. Those minima are broad, and cutoffs that were 0.1 Å shorter would lower the count around Ti by 2%. The longest of those pairs needn't touch. Of the pairs that lie beyond the solid-angle shells, 16% are of two metal atoms that are bonded to the same N atom, and so are second neighbours, as in a nitride. The solid-angle shells leave out a large atom's furthest neighbours, so the mean coordination number is under this list's average of 12.7, and the mean bond length is shorter than it would be over this list's pairs. Counts up to those minima weren't in the check against measurements. The formation energy is from the elements' crystals and molecules, whose runs had their own cutoff and k-meshes, with no correction.", "check_against_measurements": {"summary": "Against measurements on amorphous metals, this method's mean error, and its root-mean-square error in a change, were: density 3% high and 9% (31 cases); Young's modulus 9% low and 17% (58 cases, and 2 with no value). Over amorphous materials of all sorts, they were 1% high and 2% for 50 bond lengths, and 1% high and 13% for 53 coordination numbers. No formation energy or thermal conductivity was compared. Magnetisations were compared almost only for alloys rich in Fe, Co and Ni. The spins start parallel, so a dilute alloy can keep a moment here and really be no ferromagnet, as Co₄₅Y₅₅ did, with 0.12 T.", "properties": {"density": {"bar": "missed, with an error in a change of 9%, against a bar of 5.5% and 80% for predicting no change", "least_change_taken_as_resolved": "10%"}, "Young's modulus": {"bar": "missed, with an error in a change of 17% (20% among films), against a bar of 11% and 81% for predicting no change", "least_change_taken_as_resolved": "22%"}}}, "caution": "Some of these results are doubtful; see the notes after them.", "density_g_per_cm3": {"mean": 5.145, "standard_error": 0.011, "cells": 5}, "youngs_modulus_gpa": null, "mean_coordination": {"mean": 11.356, "standard_error": 0.045, "cells": 5}, "mean_bond_length_angstrom": {"mean": 2.738, "standard_error": 0.002, "cells": 5}, "formation_energy_ev_per_atom": {"mean": -0.612, "standard_error": 0.013, "cells": 5}, "reuss_lower_bound_on_youngs_modulus_gpa": null, "neighbours": {"N": {"Ti": {"number": 6.012, "median_distance_angstrom": 2.083}}, "Ti": {"N": {"number": 1.517, "median_distance_angstrom": 2.083}, "Ti": {"number": 10.715, "median_distance_angstrom": 2.969}, "Zn": {"number": 2.342, "median_distance_angstrom": 2.815}}, "Zn": {"Ti": {"number": 9.75, "median_distance_angstrom": 2.815}, "Zn": {"number": 1.875, "median_distance_angstrom": 2.664}}}, "notes_on_the_results": {"why_null": "Values of youngs_modulus_gpa and reuss_lower_bound_on_youngs_modulus_gpa that aren't known to be sound are left out.", "remarks": ["2 of the 6 melts showed Bragg peaks at first, and ended amorphous only when cooled again, faster.", "1 of the 6 melts ended with crystallites or stacked layers, and is left out."]}, "run_times": ["melt and quench on the learned potential PET-MAD-S 1.6 (with VASP's single points, to correct its pressure), 6 runs (97 to 103 atoms): 6,611 to 17,386 s each on 4 vCPUs (AMD EPYC).", "r²SCAN relaxation in VASP, 5 runs (97 to 103 atoms): 1,042 to 2,142 s each on 16 vCPUs (AMD EPYC).", "r²SCAN elastic constants in VASP, 5 runs (97 to 103 atoms): 1,918 to 3,442 s each on 16 vCPUs (AMD EPYC)."]}